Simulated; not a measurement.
{"formula": "InGaN2", "space_group": "I-42d", "property": "surface energy and band edges", "of": {"face": "(1 0 1)", "termination": "half a plane of N, with In at 0.53 Å beneath it as cut"}, "method": {"name": "r²SCAN on a slab, with HSE06 for the band edges that are marked so", "program": "dft", "known_error": "In our tests on ten faces, ionisation energies were on average 0.4 eV off in HSE06 and 0.8 in r²SCAN, and up to 1.1 and 1.7 too low (MgO), and seven faces' affinities 0.3 and 0.4 eV off on average, and up to 0.9 and 1.2; the surface energy is untested."}, "notes": ["The band edges are the crystal's own, and leave out the face's states in the gap.", "The cut leaves half of one plane on each side, and a face that ends in a whole plane can have very different values.", "The cut breaks 12.0 In–N (2.16 Å) and 4.0 Ga–N (1.96 Å) bonds per nm², for the two new faces together.", "The slab is bare and stoichiometric. A learned potential (PET-OMat) chose its cut and starting positions, from which r²SCAN relaxed it, with its middle held. A reconstruction may have been missed."], "caution": "Some of these results are doubtful; see the notes after them.", "structure": {"cell": {"a": 4.771, "c": 9.364}, "sites": [["In", "4a", 0, 0, 0], ["Ga", "4b", 0, 0, 0.5], ["N", "8d", 0.2863, 0.25, 0.125]], "relaxed_in": "r²SCAN", "starting_structure": "a calculated one from the Alexandria database", "slab": {"atoms": 80, "thickness_A": 21.3, "surface_cell": {"a": 4.77, "b": 10.51, "gamma": 90.0}}}, "values": {"surface_energy_J_per_m2": 2.27, "ionisation_energy_eV": 4.68, "electron_affinity_eV": 3.91, "ionisation_energy_hse06_eV": 4.93, "electron_affinity_hse06_eV": 3.44, "gap_at_face_eV": 0.65, "filled_surface_states_above_valence_top_eV": 0.13, "tensile_surface_stress_averaged_over_directions_N_per_m": 0.0, "outer_atoms_move_out_from_slab_middle_A": {"N": 0.06}}, "ground_state": {"method": "r²SCAN", "program": "dft", "energy_above_hull_meV_per_atom": 33, "magnetic_order": "none"}, "notes_on_the_results": {"notes": ["Relaxing forms new In–N bonds of 2.00 Å in place of severed ones.", "It moves In atoms by up to 3.1 Å, so the values are of a face that has rearranged, and may no longer end as it was cut.", "Another cut of this face gives 2.3 J/m², as the mean of its two sides.", "Another cut of this face, which the learned potential puts about as low or lower, wasn't calculated to the end or failed a check.", "The remaining notes are on the crystal's structure and ground state.", "At its size, the gap in r²SCAN is typically 20 to 40% too narrow, by our tests, and can be under half the real one."]}, "run_times": {"this_property": ["The learned potential PET-OMat, first guess at the structure, which DFT may not use (8 atoms): 10 s on 4 vCPUs (AMD EPYC).", "The learned potential PET-OMat, screening and relaxations of candidate slabs, 4 runs (at most 128 atoms): from 49 s (1 face) to 5.5 min (13 faces) on 16 vCPUs (AMD EPYC), summing to 8.2 min.", "r²SCAN relaxation in a fixed cell, 8 runs (cell with vacuum): from 29 s (32 atoms, 16 k-points, 5 steps) to 1.9 min (48 atoms, 15 k-points, 17 steps) on 16 vCPUs (AMD EPYC), summing to 8.4 min.", "r²SCAN single point, 19 runs: from 14 s (48 atoms, 6 k-points, cell with vacuum) to 7.9 min (80 atoms, 70 k-points, cell with vacuum) on 16 vCPUs (AMD EPYC), summing to 25 min.", "r²SCAN single point, 8 runs: from 5 s (8 atoms, 250 k-points) to 60 s (8 atoms, 1,920 k-points) on 4 vCPUs (AMD EPYC), summing to 3.1 min.", "r²SCAN single point with band energies, 4 runs (cell with vacuum): from 70 s (48 atoms, 25 k-points, bands at 38 k-points) to 2.7 min (80 atoms, 20 k-points, bands at 29 k-points) on 16 vCPUs (AMD EPYC), summing to 7.5 min.", "r²SCAN single point with band energies, 2 runs (8 atoms, bands at 1 k-point): 5 s (6×6×6 k-mesh) and 6 s (147 k-points) on 4 vCPUs (AMD EPYC).", "HSE06 single point (8 atoms, 147 k-points): 29 s on 16 vCPUs (Intel Xeon).", "HSE06 single point, 4 runs (cell with vacuum): from 3.8 min (32 atoms, 9 k-points) to 27 min (48 atoms, 8 k-points) on 16 vCPUs (AMD EPYC), summing to 61 min.", "Together these used 30 vCPU-hours.", "These runs were for 6 cuts of its faces together."]}}